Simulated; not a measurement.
{"formula": "Sc4MnPt5", "space_group": "P4/mmm", "property": "magnetic ground state among collinear orders", "method": {"name": "r²SCAN", "program": "dft", "known_error": "On metals of V to Ni other than oxides and halides in our tests, it told rightly whether a magnet has a net moment or is an antiferromagnet in 82 of 96, made strong magnets' net moments 14% too large on average, and gave moments to 13 of 22 that have no magnetic order. Its competing phases and elements may have used any of our builds. Put on one zero, their energies agreed within 0.13 meV per atom in nine of ten, but about one magnetic run in fifty ended in another state."}, "notes": ["The moments are spins alone, and a site's is that within a sphere whose radius is about 0.4 of its atom's shortest bond.", "A label such as Sc1 counts that element's sites, in the structure's order.", "The values with spin–orbit coupling rest on a further run, with no atom moved and the spins started along c. All the others leave it out.", "Moments that are too large can reverse the polarisation's sign, as they do in iron.", "In our tests r²SCAN made most magnetic metals' net moments too large, a few by over half. A weak moment can be several times too large, and even a large one may not be real."], "caution": "Some of these results are doubtful; see the notes after them.", "structure": {"cell": {"a": 3.272, "c": 16.05}, "sites": [["Sc", "2g", 0, 0, 0.1903], ["Sc", "2g", 0, 0, 0.3964], ["Mn", "1a", 0, 0, 0], ["Pt", "1d", 0.5, 0.5, 0.5], ["Pt", "2h", 0.5, 0.5, 0.0925], ["Pt", "2h", 0.5, 0.5, 0.2929]], "relaxed_in": "r²SCAN", "starting_structure": "a calculated one from the Alexandria database"}, "values": {"magnetic_order": "ferromagnetic", "kind_of_order_is_decided_in_this_method": false, "net_moment_μB_per_formula_unit": 4.76, "magnetisation_T": 0.32, "site_moments_μB": {"Sc1": 0.04, "Mn": 4.19, "Pt2": 0.16}, "spin_polarisation_at_fermi_level_percent": -7, "with_spin_orbit": {"sizes_of_spin_moments_μB": {"Mn": 4.2, "Pt": {"from": 0.01, "to": 0.18}}, "net_spin_moment_μB_per_formula_unit": 4.82}, "without_it_on_the_same_k_points": {"sizes_of_spin_moments_μB": {"Mn": 4.21, "Pt": {"from": 0.0, "to": 0.17}}, "net_spin_moment_μB_per_formula_unit": 4.8}, "list_of_orders": [{"order": "parallel spins", "energy_meV_per_magnetic_atom": 0}, {"order": "spins opposed in none of the Mn–Mn pairs at 3.27 Å, none at 4.63 Å and all at 16.05 Å", "energy_meV_per_magnetic_atom": 0.5}, {"order": "spins opposed in half of the Mn–Mn pairs at 3.27 Å, all at 4.63 Å and all at 16.05 Å", "energy_meV_per_magnetic_atom": 4.9}, {"order": "spins opposed in half of the Mn–Mn pairs at 3.27 Å, all at 4.63 Å and none at 16.05 Å", "energy_meV_per_magnetic_atom": 5.2}, {"order": "spins opposed in all of the Mn–Mn pairs at 3.27 Å, none at 4.63 Å and all at 16.05 Å", "energy_meV_per_magnetic_atom": 81}]}, "ground_state": {"method": "r²SCAN", "program": "dft", "energy_above_hull_meV_per_atom": 26}, "notes_on_the_results": {"notes": ["By their coarse meshes of k-points, the list's energies can be several meV off.", "The polarisation is averaged over about 0.1 eV, and is negative since it favours the minority spin.", "The magnetic order is undecided, since the lowest states are too close to rank with confidence. One of them has opposed spins and no net moment, and the values are for another.", "This is the lowest state found from eight collinear starts. The list's distances and energies, per Mn, are from rougher runs with fewer k-points, on the structure relaxed from parallel spins. With the two compared states relaxed and with the full k-points, the best other state (spins opposed in half of the pairs at 3.27 Å, all at 4.63 Å and all at 16.05 Å) lies 0.3 meV per Mn higher. The list leaves out further states, from +17.1 up."]}}